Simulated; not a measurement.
{"property": "capture of carriers at a defect's level", "host": "diamond", "formula": "C", "space_group": "Fd-3m", "defect": "an interstitial C", "symbol": "C_i", "level": "(+1/0)", "series": ["Capture at the levels of C_i in diamond", "Capture at the (+1/0) level of C_i in diamond, alone and with a neighbouring defect", "Capture at the (+1/0) level of interstitials in diamond", "Capture at the (+1/0) level of interstitial C, in several hosts"], "method": "Every value is calculated by DFT, and not measured, in our plane-wave PAW DFT code. Each is under its method's name: the screened hybrid HSE06; DD-r²SCAN, which is r²SCAN with a share of 1/ε∞ = 0.173 of unscreened exact exchange; the middle-range hybrid HISS; or plain r²SCAN, whose gap is too narrow. The cell has 216 sites, on r²SCAN's lattice, with a shifted 2×2×2 k-mesh and smooth cutoffs centred on 390 eV (HSE06, DD-r²SCAN, HISS and r²SCAN). Each charge's start came from a search of many sites, shapes and spins in r²SCAN and HSE06, on an earlier build. HSE06 relaxed those starts. To find two states that a downhill path joins, one charge's structure is then given the other charge and relaxed. Each method relaxed both states at those spins, and followed each along the line through the minima, with closed shells kept unpolarised. Lower electronic states were searched for at both minima's structures, and not at the other points. The points take a looser SCF tolerance than the default, which moved a test's energy by under 0.2 meV. Where the carrier leaves its orbital on the defect, the difference of the two curves is extended as a straight line. Levels have Kumagai and Oba's correction (Phys. Rev. B 89, 195205), and count from that method's own band edges. Cross-sections follow Alkauskas, Yan and Van de Walle (Phys. Rev. B 90, 075202), on each method's anharmonic curves. All take HSE06's electron–phonon coupling with the bands within 26 meV of the edge, uncorrected for the cell's charge, and a point charge's Sommerfeld factor at HSE06's harmonic mean mass. That analysis is by our own code. There is no spin–orbit coupling, dispersion term, vibrational entropy or narrowing of the gap by vibrations.", "lab_check": {"result": "This kind missed most of the marks that were set before it was compared with measurements. Only its levels passed. The figures are HSE06's, mostly for Si, Ge and GaN, and no gate oxide or silicon nitride was checked.", "levels": "Passed in HSE06 and DD-r²SCAN, and missed in the other two. 55 of 57 were found, and missed by 0.13 eV on average (10% of the gap), and by up to 0.67. DD-r²SCAN's missed by 0.13, HISS's by 0.18 and r²SCAN's by 0.28. Differences within a host missed by 0.14 eV, which is 90% of their mean size, though those over 0.2 eV had the right sign in 93% of pairs. The only three in oxides (Ga₂O₃ and ZnO) were all about 0.4 eV too shallow (34 to 71% of their depth). HSE06's gaps of GaN and AlN are 8% too narrow, and the other hybrids' 5 to 16% too wide. Oxides' gaps may be further off.", "relaxation_energies": "Missed. 20 were too large by 0.17 eV on average (53% of the measured mean), as an offset and not a factor, and the other hybrids' were larger still. In GaN about 0.07 eV of that comes from how the measured ones are defined. Changes within a host were good to 28%, and those over 0.1 eV had the right sign in 96% of pairs. Ten phonon energies were 37% too low, largely as they leave out the ions beyond the cell.", "light": "Missed. All 16 energies were too low, by 0.45 eV on average (17%; DD-r²SCAN's missed by 12% and HISS's by 11%) and by up to 1.3 in ZnO, though changes over 0.2 eV within a host all had the right sign. Ten widths in GaN were within 11% on average, but their order was unreliable.", "cross_sections": "Missed badly. 30 of 44 got a value. The 16 that release under three times their relaxation energy were off by a median factor of 10, and by up to 10⁵. The other 14 were off by a median factor of about 6,000, and by up to 10¹⁰ or more, nearly all too low, as were all 7 at attractive centres.", "barriers": "Missed. The cross-sections' own had a value for only 11, which missed by 0.02 eV on average, or as much as their size. Of the 16 classical barriers on the curves, 8 were under 0.1 eV, and the rest were 0.12 to 2.3 eV. So a high barrier or a small cross-section here doesn't show that the real capture is slow."}, "known_error": "A random sample, of 69 levels of 25 defects, was repeated in HSE06 in a cell about twice as large, at one k-point. In gaps over 2 eV the levels moved by 0.3% of the gap on average, the relaxation energies by 1.5% of their mean and the barriers by 5% of theirs. In narrower gaps those were 1.3%, 7% and 27%, the last mostly in a few cases. Cross-sections typically moved under twofold, but at worst by over 10⁵ (in Ge). By the later, fuller set of those repeats, about one in nine distances between the minima, and one in seven Huang–Rhys factors, moved by 10% or more. Searching 26 crossings in all coordinates changed their barriers by about 20% of their mean, and lowered 5 by over 0.1 eV. In a small cell, VASP's HSE06 repeated 172 sums of the two relaxation energies to 0.3% of their mean in the wider gaps, and to 0.5% in the narrower. In one more it ended in another electronic state, and was 55% higher. A barrier that rests on an extended curve is rough. Searching 61 defects again, with three times the random moves, found a lower state at 7 of their 183 stable charges (4%).", "definitions": "Q is the mass-weighted distance along the straight line from the higher charge's minimum (x = 0) to the lower's (x = 1). A charge's relaxation energy is its energy at the other's structure above its own minimum. Its phonon energy is from the cell's curvature along Q about that minimum, and its Huang–Rhys factor counts the phonons in its relaxation. A barrier on the curves is the least classical energy at which the two states meet, with the carrier at its band's edge. Tunnelling or a crossing off the line can make a real activation energy far lower, and a repulsive centre's field adds to it. Marcus's is (released − λ)²/4λ, for the mean relaxation energy λ, where the two are within twofold. A capture is inverted if it releases more than the final charge's relaxation energy. Light's energies are vertical ones, between the level and that band's edge. They're given where they lie in the gap and both charges keep the carrier on the defect, and don't show that it glows. A width is at half height, for a Gaussian. It takes one vibration along the line for all those in the cell, and so is narrower than they would give wherever soft and stiff ones both take part. A cross-section is for direct capture by many phonons alone, into one final structure, and is the coefficient over √(3kT/m), with the density-of-states mass. It leaves out capture through excited or hydrogen-like states, other vibrations, Auger capture and light, so a real one can be far larger. The carrier is taken to be in its band, though many oxides trap holes by themselves. A host's atom between the sites, with an empty site beside it, has sometimes just swung aside by about 1 Å, with its bonds whole. A small v is a vacancy.", "notes_with_values_in_HSE06_unless_they_name_another_method": ["Some of these results are doubtful; see the notes after them."], "band_gap_eV": {"HSE06": 5.29, "DD-r²SCAN": 5.59, "HISS": 6.02, "r²SCAN": 4.36}, "level_above_valence_band_eV": {"HSE06": 1.1, "DD-r²SCAN": 1.05, "HISS": 1.25, "r²SCAN": 0.58}, "distance_between_the_minima_u½Å": {"HSE06": 0.53, "DD-r²SCAN": 0.52, "HISS": 0.53, "r²SCAN": 0.51}, "longest_move_of_an_atom_Å": {"HSE06": 0.05, "DD-r²SCAN": 0.05, "HISS": 0.05, "r²SCAN": 0.05}, "states": [{"charge": 1, "net_spin_μB": 1, "structure_in_HSE06": "One C lies 0.64 Å from a 4-fold site of C, with 3 C at 1.28 to 1.41 Å. Of the host's other atoms, these have drawn apart: C–C from 1.54 to 2.19 Å and C–C from 1.54 to 2.19 Å.", "relaxation_energy_eV": {"HSE06": 0.23, "DD-r²SCAN": 0.23, "HISS": 0.13, "r²SCAN": 0.16}, "phonon_energy_meV": {"HSE06": 82, "DD-r²SCAN": 83, "HISS": 85, "r²SCAN": 82}, "Huang_Rhys_factor": {"HSE06": 2.8, "DD-r²SCAN": 2.8, "HISS": 1.6, "r²SCAN": 1.9}}, {"charge": 0, "net_spin_μB": 0, "structure_in_HSE06": "One C lies 0.65 Å from a 4-fold site of C, with 3 C at 1.30 to 1.41 Å. Of the host's other atoms, these have drawn apart: C–C from 1.54 to 2.21 Å and C–C from 1.54 to 2.21 Å.", "relaxation_energy_eV": {"HSE06": 0.16, "DD-r²SCAN": 0.18, "HISS": 0.18, "r²SCAN": 0.16}, "phonon_energy_meV": {"HSE06": 71, "DD-r²SCAN": 75, "HISS": 76, "r²SCAN": 74}, "Huang_Rhys_factor": {"HSE06": 2.3, "DD-r²SCAN": 2.4, "HISS": 2.4, "r²SCAN": 2.2}}], "electron_capture": {"reaction": "C_i(+1) + e⁻ → C_i(0)", "centre": "attractive", "energy_released_eV": {"HSE06": 4.19, "DD-r²SCAN": 4.54, "HISS": 4.77, "r²SCAN": 3.78}, "barrier_on_the_curves_eV": {"HSE06": "not found, as the level stops moving", "DD-r²SCAN": "not found, as the level stops moving", "HISS": "not found, as the level stops moving", "r²SCAN": "not found, as the level stops moving"}, "Marcus's_barrier_eV": {"HSE06": "over 2.5", "DD-r²SCAN": "over 2.5", "HISS": "over 2.5", "r²SCAN": "over 2.5"}, "emitted_light_eV": {"HSE06": 4.03, "DD-r²SCAN": 4.36, "HISS": 4.59, "r²SCAN": 3.62}, "its_width_at_0_K_eV": {"HSE06": 0.22, "DD-r²SCAN": 0.25, "HISS": 0.25, "r²SCAN": 0.23}, "absorbed_light_that_frees_the_carrier_eV": {"HSE06": 4.42, "DD-r²SCAN": 4.77, "HISS": 4.9, "r²SCAN": 3.94}, "no_cross_section": "No usable electron–phonon coupling was obtained."}, "hole_capture": {"reaction": "C_i(0) + h⁺ → C_i(+1)", "centre": "neutral", "energy_released_eV": {"HSE06": 1.1, "DD-r²SCAN": 1.05, "HISS": 1.25, "r²SCAN": 0.58}, "barrier_rests_on_an_extended_curve_in": "r²SCAN", "barrier_on_the_curves_eV": {"HSE06": "not found, as the level stops moving", "DD-r²SCAN": "not found, as the level stops moving", "HISS": "not found, as the level stops moving", "r²SCAN": "0.1 to 1.4, by where the extension begins"}, "Marcus's_barrier_eV": {"HSE06": 1.07, "DD-r²SCAN": 0.86, "HISS": 1.88, "r²SCAN": 0.27}, "emitted_light_eV": {"HSE06": 0.88, "DD-r²SCAN": 0.82, "HISS": 1.12, "r²SCAN": 0.42}, "its_width_at_0_K_eV": {"HSE06": 0.35, "DD-r²SCAN": 0.35, "HISS": 0.12}, "absorbed_light_that_frees_the_carrier_eV": {"HSE06": 1.27, "DD-r²SCAN": 1.23, "HISS": 1.43, "r²SCAN": 0.74}, "no_cross_section": "No usable electron–phonon coupling was obtained."}, "agreement_between_methods": {"the_level_lies": {"in the gap's lower half": "HSE06, DD-r²SCAN, HISS and r²SCAN"}, "the_electron's_capture_is": {"inverted": "HSE06, DD-r²SCAN, HISS and r²SCAN"}, "the_hole's_capture_is": {"inverted": "HSE06, DD-r²SCAN, HISS and r²SCAN"}, "range_of_λ_among_the_hybrids_as_percent_of_its_mean": 26}, "atoms_in_HSE06": {"bonds_and_near_distances_that_change_most_Å_from_+1_to_0": ["C9–C7 1.536 → 1.499", "C4–C6 1.536 → 1.499", "C5–C3 1.536 → 1.499", "C10–C8 1.536 → 1.499", "C1–C2 1.280 → 1.295", "C11–C10 1.515 → 1.503"], "columns": "atom | place at x = 0, in Å from the defect's middle | move to x = 1, in Å | moments at x = 0 and 1, in μB", "nearest_atoms": ["C1 | 0.00 0.00 0.00 | 0.00 0.01 0.00 | 0.28 0.42", "C2 | 0.00 -1.28 0.00 | 0.00 -0.01 0.00 | 0.28 -0.42", "C3 | -0.98 0.45 -0.91 | 0.04 0.02 -0.03 | 0.04 0.00", "C4 | 0.98 0.45 0.91 | -0.04 0.02 0.03 | 0.04 0.00", "C5 | 0.00 1.22 -1.81 | -0.01 0.02 -0.02 | 0.01 0.03", "C6 | 0.00 1.22 1.81 | 0.01 0.02 0.02 | 0.01 0.03", "C7 | 0.98 -1.73 -0.91 | -0.04 -0.02 -0.03 | 0.04 0.00", "C8 | -0.98 -1.73 0.91 | 0.04 -0.02 0.03 | 0.04 0.00", "C9 | 0.00 -2.50 -1.81 | 0.01 -0.02 -0.02 | 0.01 -0.03", "C10 | 0.00 -2.50 1.81 | -0.01 -0.02 0.02 | 0.01 -0.03", "C11 | -0.90 -3.35 2.69 | 0.00 -0.01 0.01 | 0.00 -0.01"]}, "curves_in_HSE06": {"columns": "x | Q in u½Å | the cell's energy in eV above its own minimum, of C_i(+1) | of C_i(0). Brackets mark a point that the curve leaves out, as one charge's electrons are changing their state there or before it, and a dash one that wasn't obtained.", "points": ["-3.50 | -1.84 | 2.592 | –", "-2.54 | -1.34 | 1.394 | (1.802)", "-1.65 | -0.87 | 0.595 | 1.046", "-0.79 | -0.42 | 0.138 | 0.496", "0.00 | 0.00 | 0.000 | 0.161", "0.25 | 0.13 | 0.014 | 0.091", "0.50 | 0.26 | 0.056 | 0.041", "0.75 | 0.39 | 0.127 | 0.010", "1.00 | 0.53 | 0.226 | 0.000", "1.92 | 1.01 | (0.301) | 0.149", "2.83 | 1.49 | (0.794) | 0.618", "3.71 | 1.95 | (1.686) | 1.418", "4.60 | 2.42 | (3.023) | 2.619"]}, "host_crystal": {"primitive_cell_Å": ["0.0000 1.7799 -1.7799", "-1.7799 -1.7799 0.0000", "0.0000 1.7799 1.7799"], "supercell_matrix": [[-3, 0, 3], [-3, 0, -3], [-3, -6, -3]], "nearest_image_Å": 10.7, "means_over_directions_in_r²SCAN": {"optical_permittivity": 5.78, "static_permittivity": 5.78}, "masses_of_one_band_and_valley_in_HSE06": {"electron": {"density_of_states": 0.48, "harmonic_mean": 0.37}, "hole": {"density_of_states": 0.61, "harmonic_mean": 0.33}}}, "notes_on_the_results": {"notes_with_values_in_HSE06_unless_they_name_another_method": ["At the other charge's structure C_i(+1) has a lower electronic state than the one whose values are given: by 0.10 eV in DD-r²SCAN (net spin 1 μB).", "In the search for starts C_i(0) had another spin within 0.1 eV, so its spin is undecided.", "In r²SCAN the search's lowest C_i(0) had a net spin of 2 μB, but that method's values here are at HSE06's spin.", "C_i(0) has opposed moments, and may be a broken-symmetry stand-in for its true spin state.", "In HSE06, DD-r²SCAN, HISS and r²SCAN the level stops moving along the line before it reaches the conduction band. An excited state, which an extended curve may follow, or other motions could still take it there, so this doesn't show that electrons are captured slowly.", "In HSE06, DD-r²SCAN and HISS the level stops moving along the line before it reaches the valence band. An excited state, which an extended curve may follow, or other motions could still take it there, so this doesn't show that holes are captured slowly.", "In r²SCAN the range of the hole's barrier includes an extension from a point at which two orbitals seem to mix, which tends to be too high.", "In r²SCAN the curves leave out one or more points at or between the minima, from where the energy or slope breaks from their trend, so barriers beyond that are less sure."]}, "run_times": ["HSE06 relaxation and search for lower electronic states in our DFT code, 3 runs (217 atoms): 25 to 46 s each on one H100.", "HSE06 in our DFT code: both charges' relaxations, the points of both curves, and the searches for lower electronic states (217 atoms): 234 s on one H100.", "HSE06 relaxation of the perfect supercell, and band edges in the primitive cell, in our DFT code (216 atoms): 9 s on one H200.", "HSE06 electron–phonon couplings with the band edges in our DFT code (217 atoms): 140 s on one H100.", "DD-r²SCAN in our DFT code: both charges' relaxations, the points of both curves, and the searches for lower electronic states (217 atoms): 255 s on one H100.", "DD-r²SCAN relaxation of the perfect supercell, and band edges in the primitive cell, in our DFT code (216 atoms): 15 s on one H200.", "HISS in our DFT code: both charges' relaxations, the points of both curves, and the searches for lower electronic states (217 atoms): 285 s on one H100.", "HISS relaxation of the perfect supercell, and band edges in the primitive cell, in our DFT code (216 atoms): 27 s on one H200.", "r²SCAN in our DFT code: both charges' relaxations, the points of both curves, and the searches for lower electronic states (217 atoms): 1,579 s on 32 vCPUs (AMD EPYC 9755).", "r²SCAN relaxation of the perfect supercell, and band edges in the primitive cell, in our DFT code (216 atoms): 27 s on 32 vCPUs (Intel Xeon)."]}